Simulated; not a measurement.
{"material": "amorphous SiO₂/largely crystalline HfO₂ with an oxide layer of 50% Ca and 50% Pr", "family": "dipole layers between amorphous silica and largely crystalline hafnia", "design": {"dopant": "Pr", "codopant": "Ca", "share": 50}, "added_cations_1e14_per_cm2": {"Ca": 3.63, "Pr": 3.63}, "method": "Learned potentials made this structure. NEP89 quenched the two films, and PET-MAD relaxed them, and then, with every mass set to 25 u, melted the middle of the stack at 5000 K, held it at 3200 K for 4.5 ps, cooled it to 1400 K in 9 ps and then to 100 K, and relaxed it. r²SCAN in our DFT code at 500 eV (PAW, Γ point, dipole correction) then relaxed it for up to 12 steps, towards 0.12 eV/Å. Atoms tagged 0 stayed where the potentials put them, and those tagged 2 moved as one body. The undoped stacks' and crystalline oxides' values were calculated beforehand in our DFT code, with the same PAW files. A threshold shift is the vacuum step of a blank, which is the same stack with a layer of HfO₂, less this stack's. The learned potential is poor for open 4f shells, so it melted La in place of Pr, and only the DFT relaxation tells the two apart. There Pr is trivalent, with its 4f electrons held in the core, so their levels are left out of the gap.", "check_against_measurements": "This method missed its check: for six elements, differences between mean shifts were 0.32 V off, where 0.25 was allowed and predicting no change gives 0.44. That supports a large change's direction, and not its size. The other quantities are unchecked. No measured shift was compared for Ca. No measured shift was compared for Pr.", "limits": "There is no silicon channel, gate metal or fixed charge, and the layer was put at the interface by hand. The potentials have no explicit long-range electrostatics. PET-MAD's energies favour large dipoles more than r²SCAN's do, so it probably exaggerates differences between layers. The slab's free faces can set its gap. The melt's height is fixed by an assumed volume for each oxide, which the added thickness mostly repeats.", "note": "This is one small glass. Its step scatters from glass to glass by 0.6 to 1.2 V, depending on the layer, so only the mean of many is a prediction. A state's shares are as our DFT code divides it among the atoms, and another division would give other shares.", "caution": "Some of these results are doubtful; see the notes after them.", "zero_of_the_shifts": "The blank only adds HfO₂ to HfO₂, which should shift nothing, yet its vacuum step lies 0.26 ± 0.05 V from that of the stack with no layer, for an unknown cause. So the zero of these shifts is unsure by about that much, and those from the blank were mostly more negative than the measured ones.", "threshold_shift_of_all_cells_V": {"mean": -0.807, "standard_error": 0.086, "cells": 125, "mean_from_the_stack_with_no_layer": -0.549}, "r2SCAN": {"vacuum_step_hafnia_less_silica_eV": -0.785, "slab_gap_eV": 4.493, "highest_filled_state_shares": {"O": 0.95, "Si": 0.0, "Hf": 0.03, "Ca": 0.01, "Pr": 0.0}, "lowest_empty_state_shares": {"O": 0.39, "Si": 0.0, "Hf": 0.61, "Ca": 0.0, "Pr": 0.0}, "threshold_shift_V": -0.385, "largest_force_left_eV_per_angstrom": 0.098, "dopants": {"Ca": {"effective_coordination_number": 4.81, "oxygen_bond_angstrom": 2.341, "share_of_its_oxygens_on_Si": 0.58, "share_of_its_oxygens_on_Hf": 0.37}, "Pr": {"effective_coordination_number": 5.82, "oxygen_bond_angstrom": 2.451, "share_of_its_oxygens_on_Si": 0.37, "share_of_its_oxygens_on_Hf": 0.58}}, "Si_O_Si_bridges": 44, "oxygens_on_one_Si": 8, "O_O_bonds": 0}, "structure_from_the_learned_potentials": {"cell_angstrom": [10.5, 10.5, 29.0], "elements": "O O O O O Si Si O O O O O O O Si O O Si O O O Si Si Si Si O O Si O O O Si O Si O O O O O O O Si O O O Si O Si O O Si Si O O Si O Si O O Si Si O O O Si O Si O O Si O Si Hf Hf Hf Hf Hf O O O O Hf O O Hf O Hf Hf Hf O O O O Hf O Hf O O O O O O O O O O O O O O O Hf Hf O Hf O Hf O O O Hf O Hf O O O O Hf O Hf O Hf Hf Hf O O O O O O O O O Hf O Ca O O Ca O Pr O O Ca Pr Ca O Pr O O O Pr", "tags": "111011110011111000011110100010110000011011011000010000010010110001100001212121212122212122111222111222212211211212212212111122111111212212212211111111111111111111", "positions_angstrom": [[2.897, 7.983, 13.26], [2.373, 8.055, 10.691], [2.201, 4.86, 10.187], [6.349, 4.383, 5.875], [7.129, 8.849, 9.579], [4.548, 7.826, 13.346], [1.753, 4.956, 11.752], [5.114, 7.486, 11.815], [3.03, 7.819, 6.228], [0.044, 4.913, 8.606], [10.205, 0.341, 9.965], [8.144, 3.714, 12.32], [8.513, 9.612, 11.945], [5.981, 5.031, 11.687], [1.725, 7.948, 12.146], [4.617, 9.996, 6.396], [5.6, 1.878, 5.882], [1.66, 4.864, 8.662], [2.139, 3.711, 7.63], [2.941, 4.624, 12.794], [7.727, 7.111, 11.505], [6.659, 3.503, 11.735], [2.497, 9.113, 9.496], [7.954, 4.515, 6.14], [6.193, 6.522, 11.091], [3.749, 8.804, 8.576], [10.024, 2.492, 7.561], [2.183, 3.877, 6.009], [6.468, 2.86, 10.229], [4.959, 3.397, 7.955], [1.057, 6.463, 12.079], [10.392, 1.808, 10.627], [3.728, 3.622, 5.579], [8.817, 10.15, 6.276], [9.662, 0.844, 5.544], [1.021, 2.878, 5.414], [1.15, 9.013, 8.574], [2.916, 1.429, 12.488], [6.223, 6.516, 9.459], [2.187, 6.271, 8.067], [0.516, 4.022, 12.142], [2.821, 1.462, 10.906], [5.723, 0.973, 8.354], [9.61, 8.324, 9.982], [2.704, 0.013, 10.203], [6.803, 7.678, 8.426], [1.872, 5.429, 5.6], [10.202, 9.527, 9.058], [5.679, 7.827, 7.257], [6.617, 10.306, 16.308], [5.149, 3.364, 6.327], [10.038, 2.383, 5.933], [9.385, 9.998, 7.777], [8.171, 4.303, 7.755], [5.798, 0.552, 6.772], [4.02, 2.201, 10.106], [9.48, 3.697, 8.503], [8.848, 3.365, 5.393], [10.1, 1.294, 12.205], [4.233, 8.568, 7.062], [8.209, 8.52, 10.776], [9.403, 2.916, 9.946], [7.244, 10.468, 6.392], [8.555, 5.945, 5.623], [9.135, 7.288, 6.342], [1.432, 2.212, 10.426], [5.311, 2.352, 9.17], [8.223, 7.359, 7.701], [0.26, 7.228, 6.52], [1.817, 6.752, 6.555], [8.934, 8.699, 5.541], [9.867, 10.192, 12.705], [0.779, 1.287, 23.17], [4.838, 4.933, 19.475], [3.374, 3.037, 22.086], [10.164, 8.361, 19.414], [8.622, 6.537, 22.062], [6.268, 8.045, 17.792], [2.258, 4.786, 21.79], [6.065, 6.573, 19.798], [7.502, 4.788, 21.778], [9.806, 5.472, 16.028], [4.745, 3.041, 23.559], [7.187, 10.031, 23.596], [6.039, 1.285, 23.182], [8.758, 8.423, 17.957], [3.375, 6.539, 22.083], [7.732, 3.026, 17.898], [8.62, 10.037, 22.061], [1.931, 3.034, 23.607], [0.618, 9.116, 12.51], [9.839, 3.896, 14.824], [0.872, 9.991, 19.612], [6.039, 4.787, 23.179], [9.989, 3.036, 23.537], [0.784, 4.784, 23.172], [3.546, 8.238, 17.959], [6.465, 4.592, 18.349], [3.649, 5.116, 17.845], [4.784, 1.293, 21.6], [4.784, 8.287, 21.599], [7.188, 6.537, 23.593], [1.93, 6.537, 23.599], [6.446, 1.712, 18.59], [7.504, 8.286, 21.775], [10.031, 1.29, 21.581], [8.882, 1.238, 17.812], [8.839, 6.542, 19.886], [10.032, 8.291, 21.582], [5.947, 2.726, 12.989], [3.957, 3.037, 19.809], [6.041, 8.284, 23.177], [7.529, 6.5, 18.284], [7.187, 3.038, 23.595], [0.783, 8.288, 23.17], [3.528, 6.553, 19.955], [3.372, 10.04, 22.082], [4.743, 10.04, 23.554], [10.261, 6.841, 14.73], [1.929, 10.037, 23.603], [2.286, 9.994, 18.039], [0.858, 6.522, 19.641], [4.819, 1.131, 19.502], [3.815, 0.984, 17.749], [9.99, 6.538, 23.537], [4.743, 6.538, 23.559], [3.284, 2.797, 15.294], [4.956, 8.25, 19.425], [9.628, 10.402, 14.269], [2.272, 6.641, 18.224], [6.084, 9.941, 19.555], [10.26, 4.747, 19.52], [8.62, 3.038, 22.062], [10.262, 1.276, 19.36], [2.256, 1.289, 21.787], [10.032, 4.785, 21.584], [9.042, 4.724, 17.906], [2.258, 8.29, 21.789], [4.782, 4.792, 21.599], [3.551, 10.003, 19.913], [9.987, 10.043, 23.536], [7.503, 1.286, 21.784], [7.932, 6.316, 16.26], [7.489, 10.113, 18.094], [8.87, 10.099, 19.914], [1.559, 2.715, 13.668], [1.087, 1.15, 17.767], [0.902, 3.146, 19.416], [0.541, 8.867, 15.397], [8.852, 3.045, 19.888], [4.695, 4.314, 14.239], [5.17, 9.167, 13.978], [1.015, 5.288, 17.217], [9.508, 5.48, 12.843], [2.42, 3.051, 17.532], [6.602, 8.086, 15.539], [2.461, 9.973, 15.959], [4.367, 0.458, 15.344], [7.193, 3.059, 15.978], [5.031, 6.631, 14.334], [0.989, 8.265, 17.679], [8.239, 2.221, 14.275]]}, "structure_after_r2SCAN": {"cell_angstrom": [10.5, 10.5, 29.0], "elements": "O O O O O Si Si O O O O O O O Si O O Si O O O Si Si Si Si O O Si O O O Si O Si O O O O O O O Si O O O Si O Si O O Si Si O O Si O Si O O Si Si O O O Si O Si O O Si O Si Hf Hf Hf Hf Hf O O O O Hf O O Hf O Hf Hf Hf O O O O Hf O Hf O O O O O O O O O O O O O O O Hf Hf O Hf O Hf O O O Hf O Hf O O O O Hf O Hf O Hf Hf Hf O O O O O O O O O Hf O Ca O O Ca O Pr O O Ca Pr Ca O Pr O O O Pr", "tags": "111011110011111000011110100010110000011011011000010000010010110001100001212121212122212122111222111222212211211212212212111122111111212212212211111111111111111111", "positions_angstrom": [[2.65, 7.954, 13.174], [2.278, 8.008, 10.635], [2.234, 4.828, 10.153], [6.349, 4.383, 5.875], [7.056, 8.891, 9.509], [4.318, 7.925, 13.136], [1.679, 4.981, 11.677], [4.906, 7.46, 11.632], [3.03, 7.819, 6.228], [0.044, 4.913, 8.606], [10.193, 0.344, 9.964], [8.002, 3.491, 12.309], [8.335, 9.747, 11.788], [5.988, 5.05, 11.706], [1.505, 7.916, 12.028], [4.617, 9.996, 6.396], [5.6, 1.878, 5.882], [1.66, 4.864, 8.662], [2.139, 3.711, 7.63], [2.822, 4.76, 12.758], [7.588, 7.202, 11.492], [6.51, 3.44, 11.745], [2.492, 9.097, 9.497], [7.954, 4.515, 6.14], [6.09, 6.531, 11.052], [3.749, 8.804, 8.576], [10.024, 2.492, 7.561], [2.183, 3.877, 6.009], [6.397, 2.862, 10.215], [4.959, 3.397, 7.955], [0.851, 6.44, 11.872], [10.373, 1.827, 10.613], [3.728, 3.622, 5.579], [8.817, 10.15, 6.276], [9.662, 0.844, 5.544], [1.021, 2.878, 5.414], [1.15, 9.013, 8.574], [2.851, 1.441, 12.501], [6.232, 6.491, 9.427], [2.187, 6.271, 8.067], [0.444, 3.99, 11.96], [2.792, 1.438, 10.904], [5.723, 0.973, 8.354], [9.54, 8.338, 9.967], [2.707, -0.044, 10.28], [6.803, 7.678, 8.426], [1.872, 5.429, 5.6], [10.202, 9.527, 9.058], [5.679, 7.827, 7.257], [6.491, 10.903, 15.594], [5.149, 3.364, 6.327], [10.038, 2.383, 5.933], [9.385, 9.998, 7.777], [8.171, 4.303, 7.755], [5.798, 0.552, 6.772], [3.979, 2.154, 10.081], [9.48, 3.697, 8.503], [8.848, 3.365, 5.393], [10.063, 1.329, 12.179], [4.233, 8.568, 7.062], [8.113, 8.567, 10.712], [9.372, 2.917, 9.929], [7.244, 10.468, 6.392], [8.555, 5.945, 5.623], [9.135, 7.288, 6.342], [1.422, 2.17, 10.38], [5.273, 2.338, 9.159], [8.223, 7.359, 7.701], [0.26, 7.228, 6.52], [1.817, 6.752, 6.555], [8.934, 8.699, 5.541], [9.688, 10.25, 12.579], [0.294, 1.754, 22.58], [4.405, 5.415, 18.9], [2.888, 3.504, 21.495], [9.736, 8.81, 18.838], [8.137, 7.004, 21.472], [5.891, 8.627, 17.174], [1.772, 5.253, 21.2], [5.616, 7.076, 19.166], [7.017, 5.255, 21.187], [9.447, 5.687, 15.614], [4.259, 3.508, 22.969], [6.701, 10.498, 23.005], [5.553, 1.752, 22.591], [8.351, 8.889, 17.37], [2.889, 7.006, 21.492], [7.271, 3.504, 17.447], [8.135, 10.504, 21.471], [1.446, 3.502, 23.016], [0.424, 9.133, 12.388], [9.598, 3.982, 14.643], [0.415, 10.455, 19.006], [5.554, 5.254, 22.589], [9.504, 3.504, 22.947], [0.298, 5.251, 22.582], [3.112, 8.671, 17.375], [6.013, 5.068, 17.803], [3.251, 5.6, 17.261], [4.298, 1.76, 21.01], [4.299, 8.754, 21.008], [6.702, 7.004, 23.003], [1.444, 7.004, 23.009], [6.034, 2.111, 18.04], [7.018, 8.753, 21.184], [9.546, 1.757, 20.99], [8.468, 1.762, 17.138], [8.392, 7.032, 19.304], [9.546, 8.758, 20.992], [5.661, 2.722, 12.932], [3.521, 3.494, 19.18], [5.555, 8.751, 22.587], [7.112, 6.998, 17.696], [6.702, 3.505, 23.005], [0.298, 8.755, 22.58], [3.089, 7.016, 19.388], [2.887, 10.507, 21.492], [4.258, 10.507, 22.964], [10.064, 6.902, 14.257], [1.443, 10.504, 23.013], [1.861, 10.462, 17.423], [0.435, 7.005, 19.155], [4.391, 1.556, 18.939], [3.427, 1.36, 17.196], [9.505, 7.005, 22.946], [4.258, 7.006, 22.968], [3.091, 3.091, 15.042], [4.515, 8.735, 18.822], [9.313, 10.371, 14.121], [1.856, 7.08, 17.726], [5.65, 10.395, 19.003], [9.882, 5.211, 18.96], [8.135, 3.505, 21.472], [9.826, 1.74, 18.759], [1.77, 1.756, 21.197], [9.546, 5.252, 20.994], [8.56, 5.192, 17.456], [1.773, 8.758, 21.199], [4.296, 5.259, 21.009], [3.099, 10.447, 19.339], [9.502, 10.51, 22.946], [7.017, 1.753, 21.194], [7.626, 6.723, 15.721], [7.074, 10.573, 17.539], [8.399, 10.602, 19.287], [1.353, 2.81, 13.599], [0.664, 1.623, 17.177], [0.448, 3.549, 18.946], [0.42, 8.915, 14.894], [8.388, 3.472, 19.322], [4.699, 4.543, 14.24], [4.867, 9.38, 13.54], [0.563, 5.594, 16.927], [9.316, 5.337, 12.541], [2.087, 3.47, 17.136], [6.59, 8.606, 14.933], [2.047, 10.405, 15.38], [4.022, 0.832, 14.676], [6.703, 3.581, 15.532], [4.929, 6.872, 14.184], [0.576, 8.651, 17.147], [7.966, 2.131, 14.356]]}, "notes_on_the_results": {"known_limit": "Where our DFT code holds a lanthanide's 4f shell in the core, it uses pslibrary's PAW files with an added f projector. That projector was set by agreement with VASP, so a repeat in VASP isn't wholly independent. "}, "run_times": ["melt and quench of 2 cells with the learned potential PET-MAD, 64 runs (162 atoms): 2,072 to 5,404 s each on 4 vCPUs (AMD EPYC, Intel Xeon).", "r²SCAN relaxation in our DFT code, 126 runs (162 atoms): 146 to 1,388 s each on 16 vCPUs (AMD EPYC, Intel Xeon).", "HSE06 single point in our DFT code, 4 runs (162 atoms): 453 to 1,267 s each on 16 vCPUs (AMD EPYC, Intel Xeon)."]}